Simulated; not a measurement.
{"formula": "LiAlMo2O8", "space_group": "P-1", "property": "infrared spectrum", "method": {"name": "r²SCAN, from the harmonic vibrations at Γ and the Born charges", "program": "dft", "known_error": "In our tests of r²SCAN on 200 measured infrared and Raman lines of 41 crystals, half of the frequencies were within 1.6% and nine in ten within 7%, soft ones worst, but no intensity was compared with a measurement."}, "notes": ["By symmetry, the optical modes are 36Ag, seen in Raman spectra alone; and 33Au, seen in infrared spectra alone.", "Only a few kinds of bond are examined in naming a mode's motion, so it may also stretch others.", "The lines are at their harmonic, transverse frequencies. Stability away from Γ wasn't calculated. Intensities are areas, averaged over directions and for a mole of the formula as it's written. A relative one has the largest as 100, and is null where symmetry forbids the line. Only the main shares of the kinetic energy are given.", "The remaining notes are on the crystal's structure and ground state.", "In a wide-gap oxide of Ti, V, Nb, Ta, Mo or W, the gap in r²SCAN is typically 0 to 15% below the measured edge of absorption, by our tests."], "values": {"infrared_active_lines": 33, "strongest_line_cm-1": 688, "its_intensity_km_per_mol": 1704, "total_intensity_km_per_mol": 9934, "highest_polar_longitudinal_frequency_cm-1": 1031, "lines": [{"frequency_cm-1": 81, "symmetry": "Ag", "relative_intensity": null, "raman_active": true, "kinetic_energy": "Mo 52%, O 43%"}, {"frequency_cm-1": 84, "symmetry": "Au", "relative_intensity": 0, "raman_active": false, "kinetic_energy": "Mo 53%, O 44%"}, {"frequency_cm-1": 89, "symmetry": "Ag", "relative_intensity": null, "raman_active": true, "kinetic_energy": "Mo 51%, O 48%"}, {"frequency_cm-1": 116, "symmetry": "Ag", "relative_intensity": null, "raman_active": true, "kinetic_energy": "O 51%, Mo 43%"}, {"frequency_cm-1": 126, "symmetry": "Au", "relative_intensity": 0, "raman_active": false, "kinetic_energy": "Mo 47%, O 46%"}, {"frequency_cm-1": 132, "symmetry": "Ag", "relative_intensity": null, "raman_active": true, "kinetic_energy": "O 62%, Mo 36%"}, {"frequency_cm-1": 137, "symmetry": "Au", "relative_intensity": 0, "raman_active": false, "kinetic_energy": "O 62%, Mo 34%"}, {"frequency_cm-1": 143, "symmetry": "Au", "relative_intensity": 3, "raman_active": false, "kinetic_energy": "O 59%, Mo 37%"}, {"frequency_cm-1": 144, "symmetry": "Ag", "relative_intensity": null, "raman_active": true, "kinetic_energy": "O 67%, Mo 23%"}, {"frequency_cm-1": 156, "symmetry": "Ag", "relative_intensity": null, "raman_active": true, "kinetic_energy": "O 65%, Mo 32%"}, {"frequency_cm-1": 174, "symmetry": "Ag", "relative_intensity": null, "raman_active": true, "kinetic_energy": "Mo 60%, O 37%"}, {"frequency_cm-1": 180, "symmetry": "Ag", "relative_intensity": null, "raman_active": true, "kinetic_energy": "O 65%, Mo 24%"}, {"frequency_cm-1": 181, "symmetry": "Au", "relative_intensity": 2, "raman_active": false, "kinetic_energy": "O 91%"}, {"frequency_cm-1": 197, "symmetry": "Ag", "relative_intensity": null, "raman_active": true, "kinetic_energy": "O 45%, Mo 44%"}, {"frequency_cm-1": 205, "symmetry": "Ag", "relative_intensity": null, "raman_active": true, "kinetic_energy": "O 82%"}, {"frequency_cm-1": 207, "symmetry": "Au", "relative_intensity": 5, "raman_active": false, "kinetic_energy": "O 82%"}, {"frequency_cm-1": 214, "symmetry": "Au", "relative_intensity": 0, "raman_active": false, "kinetic_energy": "O 69%, Mo 16%"}, {"frequency_cm-1": 231, "symmetry": "Ag", "relative_intensity": null, "raman_active": true, "kinetic_energy": "O 67%, Li 21%"}, {"frequency_cm-1": 233, "symmetry": "Au", "relative_intensity": 11, "raman_active": false, "kinetic_energy": "Li 64%, O 26%"}, {"frequency_cm-1": 250, "symmetry": "Au", "relative_intensity": 4, "raman_active": false, "kinetic_energy": "O 72%"}, {"frequency_cm-1": 253, "symmetry": "Ag", "relative_intensity": null, "raman_active": true, "kinetic_energy": "Li 49%, O 43%"}, {"frequency_cm-1": 260, "symmetry": "Au", "relative_intensity": 8, "raman_active": false, "kinetic_energy": "O 75%"}, {"frequency_cm-1": 270, "symmetry": "Ag", "relative_intensity": null, "raman_active": true, "kinetic_energy": "O 59%, Mo 24%"}, {"frequency_cm-1": 283, "symmetry": "Au", "relative_intensity": 4, "raman_active": false, "kinetic_energy": "O 63%, Li 24%"}, {"frequency_cm-1": 284, "symmetry": "Au", "relative_intensity": 11, "raman_active": false, "kinetic_energy": "O 44%, Li 40%"}, {"frequency_cm-1": 285, "symmetry": "Ag", "relative_intensity": null, "raman_active": true, "kinetic_energy": "Li 80%"}, {"frequency_cm-1": 288, "symmetry": "Au", "relative_intensity": 13, "raman_active": false, "kinetic_energy": "O 72%, Li 24%"}, {"frequency_cm-1": 295, "symmetry": "Ag", "relative_intensity": null, "raman_active": true, "kinetic_energy": "O 66%, Al 15%"}, {"frequency_cm-1": 302, "symmetry": "Ag", "relative_intensity": null, "raman_active": true, "kinetic_energy": "O 69%, Al 23%"}, {"frequency_cm-1": 318, "symmetry": "Au", "relative_intensity": 19, "raman_active": false, "kinetic_energy": "O 80%"}, {"frequency_cm-1": 321, "symmetry": "Ag", "relative_intensity": null, "raman_active": true, "kinetic_energy": "O 71%"}, {"frequency_cm-1": 330, "symmetry": "Au", "relative_intensity": 5, "raman_active": false, "kinetic_energy": "O 71%"}, {"frequency_cm-1": 331, "symmetry": "Ag", "relative_intensity": null, "raman_active": true, "kinetic_energy": "O 80%"}, {"frequency_cm-1": 334, "symmetry": "Au", "relative_intensity": 3, "raman_active": false, "kinetic_energy": "O 86%"}, {"frequency_cm-1": 356, "symmetry": "Au", "relative_intensity": 5, "raman_active": false, "kinetic_energy": "O 82%"}, {"frequency_cm-1": 366, "symmetry": "Au", "relative_intensity": 15, "raman_active": false, "kinetic_energy": "O 65%, Li 18%"}, {"frequency_cm-1": 372, "symmetry": "Ag", "relative_intensity": null, "raman_active": true, "kinetic_energy": "O 95%"}, {"frequency_cm-1": 377, "symmetry": "Ag", "relative_intensity": null, "raman_active": true, "kinetic_energy": "O 74%"}, {"frequency_cm-1": 384, "symmetry": "Ag", "relative_intensity": null, "raman_active": true, "kinetic_energy": "O 76%, Al 18%"}, {"frequency_cm-1": 384, "symmetry": "Au", "relative_intensity": 3, "raman_active": false, "kinetic_energy": "O 62%, Mo 16%"}, {"frequency_cm-1": 387, "symmetry": "Au", "relative_intensity": 29, "raman_active": false, "kinetic_energy": "O 54%, Al 29%"}, {"frequency_cm-1": 394, "symmetry": "Ag", "relative_intensity": null, "raman_active": true, "kinetic_energy": "O 83%"}, {"frequency_cm-1": 405, "symmetry": "Ag", "relative_intensity": null, "raman_active": true, "kinetic_energy": "O 74%"}, {"frequency_cm-1": 409, "symmetry": "Ag", "relative_intensity": null, "raman_active": true, "kinetic_energy": "Li 52%, O 41%"}, {"frequency_cm-1": 410, "symmetry": "Au", "relative_intensity": 35, "raman_active": false, "kinetic_energy": "O 62%, Al 29%"}, {"frequency_cm-1": 424, "symmetry": "Au", "relative_intensity": 9, "raman_active": false, "kinetic_energy": "O 49%, Li 27%, Al 19%"}, {"frequency_cm-1": 429, "symmetry": "Au", "relative_intensity": 9, "raman_active": false, "kinetic_energy": "O 79%, Al 17%"}, {"frequency_cm-1": 437, "symmetry": "Ag", "relative_intensity": null, "raman_active": true, "kinetic_energy": "O 72%, Al 25%"}, {"frequency_cm-1": 458, "symmetry": "Ag", "relative_intensity": null, "raman_active": true, "kinetic_energy": "Al 53%, O 42%"}, {"frequency_cm-1": 490, "symmetry": "Ag", "relative_intensity": null, "raman_active": true, "kinetic_energy": "O 84%"}, {"frequency_cm-1": 503, "symmetry": "Au", "relative_intensity": 35, "raman_active": false, "kinetic_energy": "Al 64%, O 24%"}, {"frequency_cm-1": 518, "symmetry": "Ag", "relative_intensity": null, "raman_active": true, "kinetic_energy": "Al 58%, O 28%"}, {"frequency_cm-1": 528, "symmetry": "Au", "relative_intensity": 36, "raman_active": false, "kinetic_energy": "O 77%, Al 17%"}, {"frequency_cm-1": 688, "symmetry": "Au", "relative_intensity": 100, "raman_active": false, "kinetic_energy": "O 82%, Mo 16%", "motion": "stretches Mo–O"}, {"frequency_cm-1": 755, "symmetry": "Ag", "relative_intensity": null, "raman_active": true, "kinetic_energy": "O 87%", "motion": "stretches Mo–O"}, {"frequency_cm-1": 772, "symmetry": "Au", "relative_intensity": 32, "raman_active": false, "kinetic_energy": "O 88%", "motion": "stretches Mo–O"}, {"frequency_cm-1": 809, "symmetry": "Ag", "relative_intensity": null, "raman_active": true, "kinetic_energy": "O 86%", "motion": "stretches Mo–O"}, {"frequency_cm-1": 841, "symmetry": "Ag", "relative_intensity": null, "raman_active": true, "kinetic_energy": "O 81%, Mo 18%", "motion": "stretches Mo–O"}, {"frequency_cm-1": 853, "symmetry": "Au", "relative_intensity": 23, "raman_active": false, "kinetic_energy": "O 82%, Mo 17%", "motion": "stretches Mo–O"}, {"frequency_cm-1": 865, "symmetry": "Ag", "relative_intensity": null, "raman_active": true, "kinetic_energy": "O 86%", "motion": "stretches Mo–O"}, {"frequency_cm-1": 871, "symmetry": "Au", "relative_intensity": 68, "raman_active": false, "kinetic_energy": "O 81%, Mo 19%", "motion": "stretches Mo–O"}, {"frequency_cm-1": 908, "symmetry": "Ag", "relative_intensity": null, "raman_active": true, "kinetic_energy": "O 86%", "motion": "stretches Mo–O"}, {"frequency_cm-1": 919, "symmetry": "Au", "relative_intensity": 33, "raman_active": false, "kinetic_energy": "O 91%", "motion": "stretches Mo–O"}, {"frequency_cm-1": 940, "symmetry": "Ag", "relative_intensity": null, "raman_active": true, "kinetic_energy": "O 81%, Mo 18%", "motion": "stretches Mo–O"}, {"frequency_cm-1": 948, "symmetry": "Au", "relative_intensity": 16, "raman_active": false, "kinetic_energy": "O 84%, Mo 16%", "motion": "stretches Mo–O"}, {"frequency_cm-1": 962, "symmetry": "Au", "relative_intensity": 35, "raman_active": false, "kinetic_energy": "O 94%", "motion": "stretches Mo–O"}, {"frequency_cm-1": 970, "symmetry": "Ag", "relative_intensity": null, "raman_active": true, "kinetic_energy": "O 99%", "motion": "stretches Mo–O"}, {"frequency_cm-1": 979, "symmetry": "Au", "relative_intensity": 10, "raman_active": false, "kinetic_energy": "O 93%", "motion": "stretches Mo–O"}, {"frequency_cm-1": 1002, "symmetry": "Ag", "relative_intensity": null, "raman_active": true, "kinetic_energy": "O 91%", "motion": "stretches Mo–O"}]}, "structure": {"cell": {"a": 6.626, "b": 7.024, "c": 7.184, "alpha": 90.93, "beta": 110.7, "gamma": 105.29}, "sites": [["Li", "2i", 0.2311, 0.0535, 0.2438], ["Al", "2i", 0.4089, 0.5995, 0.8243], ["Mo", "2i", 0.1776, 0.5322, 0.2855], ["Mo", "2i", 0.3328, 0.0771, 0.7893], ["O", "2i", 0.0912, 0.9854, 0.8361], ["O", "2i", 0.1202, 0.5536, 0.8433], ["O", "2i", 0.2514, 0.5396, 0.5477], ["O", "2i", 0.2498, 0.0762, 0.5356], ["O", "2i", 0.281, 0.774, 0.24], ["O", "2i", 0.3136, 0.3681, 0.2207], ["O", "2i", 0.4241, 0.3467, 0.8905], ["O", "2i", 0.4752, 0.8762, 0.8458]], "relaxed_in": "r²SCAN", "starting_structure": "a measured one from the Crystallography Open Database"}, "ground_state": {"method": "r²SCAN", "program": "dft", "energy_above_hull_meV_per_atom": 0, "magnetic_order": "none"}, "notes_on_the_results": {"notes": ["The Born charges, as means over directions and each element's atoms, are 1.39 for Li, 4.02 for Al, 4.24 for Mo and −1.74 for O. A line's dipole needn't follow from the mean Born charges, since their principal values run from 3.56 to 5.33 for Mo and from −3.72 to −0.60 for O."]}, "run_times": {"this_property": ["r²SCAN DFPT Γ-point phonons, permittivity and Born charges with their ground state (24 atoms, 36 k-points, further k-points of its own for the field's response): 89 s on 16 vCPUs (Intel Xeon)."]}}